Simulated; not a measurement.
{"formula": "Ce2N2H", "space_group": "P-3m1", "property": "electric field gradients and quadrupole couplings", "method": {"name": "r²SCAN", "program": "dft", "known_error": "In our tests on 74 crystals, none a known magnet or with a U, 83 quadrupole couplings lay typically 10% from the measured ones, but small ones can be far off, and in four salts with nearly degenerate d orbitals Fe's Mössbauer splittings were mostly 1.6 to 3 times too large."}, "notes": ["The gradients are for atoms at rest. Vzz is the tensor's principal value of largest size. A coupling is the size of eQVzz/h, for the isotope's tabulated quadrupole moment Q (Stone, IAEA, INDC(NDS)-0833, 2021).", "Spin–orbit coupling is left out, which can move the gradients at and beside Ce. In our tests it moved some heavy elements' by next to nothing, and Bi's in Bi₂Se₃ by over half.", "The gradients are those of the magnetic state, whose order, uneven filling of the orbitals or slight distortion can give a site a gradient or an asymmetry that the structure's symmetry forbids. Where it makes a site's atoms differ, the largest is given. An NQR line leaves out the hyperfine field of that order, which would split it.", "Our tests had no ²H, and no ¹⁴N in a molecule. Where water or a CH₃, NH₃ or NH₄ group turns, a measured coupling is an average, and can be far smaller.", "The remaining notes are on the crystal's structure and ground state.", "r²SCAN leaves the 4f electron of trivalent Ce at the Fermi level, which can make an insulator a metal. A partly filled 4f shell has several states in r²SCAN, and a calculation can end in one that is up to 0.1 eV per atom above the lowest.", "r²SCAN can give a metal moments that are too large, or that the real one lacks, and can choose the wrong order."], "caution": "Some of these results are doubtful; see the notes after them.", "structure": {"cell": {"a": 3.986, "c": 5.632}, "sites": [["Ce", "2d", "1/3", "2/3", 0.2602], ["N", "2d", "1/3", "2/3", 0.6699], ["H", "1a", 0, 0, 0]], "relaxed_in": "r²SCAN", "starting_structure": "a calculated one, made by putting other elements into a structure from the Materials Project or the Crystallography Open Database and relaxing it with the learned potential PET-OMat"}, "values": {"sites": {"Ce": {"Vzz_1e21_V_per_m2": null}, "N": {"Vzz_1e21_V_per_m2": 1.17, "asymmetry": 0.0, "Vzz_axis": "along c (towards a neighbouring Ce)", "isotope": "14N", "quadrupole_coupling_size_MHz": 0.577, "highest_NQR_line_MHz": 0.433}, "H": {"Vzz_1e21_V_per_m2": -0.05, "asymmetry": 0.0, "isotope": "2H", "quadrupole_coupling_size_MHz": 0.0032, "highest_NQR_line_MHz": 0.0024}}}, "ground_state": {"method": "r²SCAN", "program": "dft", "energy_above_hull_meV_per_atom": 15, "magnetic_order": "ferromagnetic", "kind_of_order_is_decided_in_this_method": false}, "notes_on_the_results": {"notes": ["In 10²¹ V/m², Vzz comes out as +16.4 (asymmetry 0.00) at Ce. That isn't given as a value, since the f shell may be partly filled, and this calculation can't be relied on for which of its orbitals are filled.", "By Löwdin's projections, N's p orbital along the axis of Vzz holds 1.32 electrons, and the two across it 1.35 each on average. These counts move charge from anions to cations, so they compare only between sites with like neighbours, and to about 0.03 electron. In our tests an imbalance of under 0.2 electron followed the gradient poorly.", "At H, a coarser mesh of k-points may change the gradient by up to a quarter, or by 0.04 × 10²¹ V/m² where it is small.", "The remaining notes are on the crystal's structure and ground state.", "The magnetic order is undecided, since the lowest states are too close to rank with confidence."]}, "run_times": {"this_property": ["r²SCAN single point with electric field gradients, 2 runs (5 atoms, spin-polarised): 90 s (2,916 k-points) and 96 s (6,480 k-points) on 16 vCPUs (Intel Xeon).", "r²SCAN single point (5 atoms, 1,728 k-points, spin-polarised): 82 s on 4 vCPUs (Intel Xeon).", "Together these used 55 vCPU-minutes."]}}